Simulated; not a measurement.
{"formula": "Mn4Co3Ni", "space_group": "I4/mmm", "property": "magnetic ground state among collinear orders", "method": {"name": "r²SCAN", "program": "dft", "known_error": "On metals of V to Ni other than oxides and halides in our tests, it told rightly whether a magnet has a net moment or is an antiferromagnet in 82 of 96, made strong magnets' net moments 14% too large on average, and gave moments to 13 of 22 that have no magnetic order. Its competing phases and elements may have used any of our builds. Put on one zero, their energies agreed within 0.13 meV per atom in nine of ten, but about one magnetic run in fifty ended in another state."}, "notes": ["The moments are spins alone, and a site's is that within a sphere whose radius is about 0.4 of its atom's shortest bond.", "A label such as Co1 counts that element's sites, in the structure's order.", "The polarisation is averaged over about 0.1 eV.", "Moments that are too large can reverse the polarisation's sign, as they do in iron.", "r²SCAN puts the magnetic metals Cr, Fe and Co too low in energy beside many of their compounds, so one that has been made can seem unstable, most of all where that element is among its competing phases.", "In our tests r²SCAN made most magnetic metals' net moments too large, a few by over half. A weak moment can be several times too large, and even a large one may not be real.", "r²SCAN's large moments on Mn made several metals' volumes over 5% too large in our tests."], "caution": "Some of these results are doubtful; see the notes after them.", "structure": {"cell": {"a": 4.046, "c": 11.446}, "sites": [["Mn", "8g", 0, 0.5, 0.1266], ["Co", "2a", 0, 0, 0], ["Co", "4e", 0, 0, 0.25], ["Ni", "2b", 0, 0, 0.5]], "relaxed_in": "r²SCAN", "starting_structure": "a calculated one from the Alexandria database"}, "values": {"magnetic_order": "ferromagnetic", "kind_of_order_is_decided_in_this_method": true, "net_moment_μB_per_formula_unit": 17.14, "magnetisation_T": 2.13, "site_moments_μB": {"Mn": 3.23, "Co1": 1.35, "Co2": 1.22, "Ni": 0.88}, "spin_polarisation_at_fermi_level_percent": 87, "list_of_orders": [{"order": "parallel spins", "energy_meV_per_magnetic_atom": 0}, {"order": "spins opposed in none of the Co2–Mn pairs at 2.47 Å, half of the Co1–Mn pairs at 2.49 Å and half of the Co1–Co2 pairs at 2.86 Å (1.6 μB on Co)", "energy_meV_per_magnetic_atom": 75}, {"order": "spins opposed in none of the Co2–Mn pairs at 2.47 Å, all of the Co1–Mn pairs at 2.49 Å and all of the Co1–Co2 pairs at 2.86 Å (1.6 μB on Co)", "energy_meV_per_magnetic_atom": 98}]}, "ground_state": {"method": "r²SCAN", "program": "dft", "energy_above_hull_meV_per_atom": 48}, "notes_on_the_results": {"notes": ["By their coarse meshes of k-points, the list's energies can be several meV off.", "This is the lowest state found from 22 collinear starts. The list's distances and energies, per Mn or Co or Ni atom, are from rougher runs with fewer k-points, on the structure relaxed from parallel spins. With the two compared states relaxed and with the full k-points, the best other state lies 65 meV per Mn or Co or Ni atom higher. The list leaves out further states, from +113 up.", "It isn't a half-metal: the minority spin has a gap of 0.45 eV, but the Fermi level lies 0.26 eV below it."]}}